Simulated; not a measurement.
{"formula": "Mg2ZrNi", "space_group": "P4mm", "property": "Bader charges", "method": {"name": "r²SCAN, with Bader's analysis of the density", "program": "our DFT code", "known_error": "In our tests on over 100 crystals, our DFT code's and VASP's mean charges of an element differed by 0.01 e in the median, and by about 0.3 e at most, in perchlorates, where our DFT code's match a calculation with all the electrons."}, "notes": ["Sites are numbered by element in the order of the structure's list, and are given only where an element's atoms differ by 0.05 e or more.", "A Bader charge is not an oxidation state: in a salt it's usually smaller, and in an alloy it also counts how the atoms share the space.", "Our own script averages the atoms' charges, and gives any maximum of the density on a bond between two like atoms of a non-metal or metalloid to those atoms.", "Electrons between the atoms, as in an electride, count as an atom's unless the density has a maximum there."], "caution": "The crystal's structure or ground state is in some doubt; see the notes after the results.", "values": {"mean_charges_e": {"Mg": 0.97, "Zr": 0.14, "Ni": -2.08}, "charges_of_unlike_sites_e": {"Mg1": 1.19, "Mg2": 0.75}, "mean_basin_volumes_Å3": {"Mg": 12.0, "Zr": 25.5, "Ni": 26.0}}, "structure": {"cell": {"a": 3.108, "c": 7.824}, "sites": [["Mg", "1a", 0, 0, 0], ["Mg", "1b", 0.5, 0.5, 0.2941], ["Zr", "1a", 0, 0, 0.6006], ["Ni", "1b", 0.5, 0.5, 0.7961]], "relaxed_in": "r²SCAN", "starting_structure": "a calculated one from the Alexandria database"}, "ground_state": {"method": "r²SCAN", "program": "our DFT code", "energy_above_hull_meV_per_atom": 109, "magnetic_order": "ferromagnetic", "kind_of_order_is_decided_in_this_method": false}, "notes_on_the_results": {"notes": ["The remaining notes are on the crystal's structure and ground state.", "The magnetic order is undecided, since the lowest states are too close to rank with confidence. DFT often gives a metal weak moments that the real one lacks, so this one's may not be real."]}, "run_times": {"this_property": ["Our DFT code, r²SCAN single point with Bader charges (4 atoms, 2,700 k-points, spin-polarised): 1.7 min on 4 vCPUs (AMD EPYC)."]}}